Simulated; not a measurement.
{"formula": "Ta3NbV8", "space_group": "P3m1", "property": "plasma frequency and Fermi velocity", "method": {"name": "r²SCAN", "program": "The DFT code and BoltzTraP2 26.3.1", "known_error": "In our tests on 28 metals, its plasma frequencies missed the measured ones by 13% in the median and were mostly too high, most of all in the magnets Fe and FeSn, at 1.7 and 2.6 times the measured."}, "notes": ["BoltzTraP2 interpolated the bands from 991 irreducible k-points. The sums over the Fermi surface are at 300 K, without spin–orbit coupling. The plasma frequency is Drude's, unscreened. All electrons are taken to have one mean free path λ, which isn't calculated. Correlations that make electrons heavier are left out."], "structure": {"cell": {"a": 5.071, "c": 8.056}, "sites": [["Ta", "1a", 0, 0, 0], ["Ta", "1a", 0, 0, 0.3752], ["Ta", "1b", "1/3", "2/3", 0.4984], ["Nb", "1b", "1/3", "2/3", 0.8758], ["V", "1c", "2/3", "1/3", 0.437], ["V", "1c", "2/3", "1/3", 0.9371], ["V", "3d", 0.4971, 0.5029, 0.1877], ["V", "3d", 0.8364, 0.1636, 0.6866]], "relaxed_in": "r²SCAN", "starting_structure": "a calculated one from the Open Quantum Materials Database"}, "values": {"plasma_frequency_eV": 2.42, "rms_fermi_velocity_1e5_m_per_s": 2.01, "resistivity_times_mean_free_path_1e-16_ohm_m2": 19.6, "lowest_plasma_frequency_eV": 2.22, "highest_plasma_frequency_eV": 2.51, "resistivity_times_mean_free_path_along_best_axis_1e-16_ohm_m2": 18.2, "resistivity_times_mean_free_path_along_worst_axis_1e-16_ohm_m2": 23.2}, "ground_state": {"method": "r²SCAN", "program": "dft", "energy_above_hull_meV_per_atom": 0, "magnetic_order": "none"}, "notes_on_the_results": {"notes": ["The plasma frequency is 2.51 eV in the ab plane and 2.22 along c, with a root mean square of 2.42. On their own k-mesh, these sums have 0.83 states per eV and atom at the Fermi level.", "The resistivity times λ is 18.2 × 10⁻¹⁶ Ω m² in the ab plane and 23.2 along c, with a harmonic mean of 19.6."]}, "run_times": {"this_property": ["r²SCAN single point with band energies (12 atoms, 288 k-points, bands at 54 k-points): 33 s on 4 vCPUs (AMD EPYC).", "r²SCAN single point with band energies, 6 runs (12 atoms, 288 k-points): from 17 s (bands at 147 k-points) to 54 s (bands at 991 k-points) on 16 vCPUs (AMD EPYC), summing to 3.4 min.", "BoltzTraP2, band interpolation and Boltzmann transport, 4 runs (12 atoms, 9 bands): from 3 s (54 irreducible k-points) to 7 s (991 irreducible k-points) on 4 vCPUs (Intel Xeon), summing to 17 s.", "Together these used 57 vCPU-minutes."]}}